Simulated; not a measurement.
{"formula": "MgSn", "space_group": "R-3m", "property": "plasma frequency and Fermi velocity", "method": {"name": "r²SCAN", "program": "The DFT code and BoltzTraP2 26.3.1", "known_error": "In our tests on 28 metals, its plasma frequencies missed the measured ones by 13% in the median and were mostly too high, most of all in the magnets Fe and FeSn, at 1.7 and 2.6 times the measured."}, "notes": ["BoltzTraP2 interpolated the bands from 512 irreducible k-points. The sums over the Fermi surface are at 300 K, without spin–orbit coupling. The plasma frequency is Drude's, unscreened. All electrons are taken to have one mean free path λ, which isn't calculated. Correlations that make electrons heavier are left out.", "The remaining notes are on the crystal's structure and ground state.", "r²SCAN puts grey tin, the reference for Sn, about 0.1 eV per atom too far below white tin, the metal (against the real difference in Mehl et al., arXiv:2010.07168). So a metal's formation energy can be about 0.1 eV too high for each Sn atom, as our fit to measured intermetallics also finds, with a wide scatter. That changes its energy above the hull only where elemental Sn is a competing phase."], "structure": {"cell": {"a": 3.527, "c": 13.363}, "sites": [["Mg", "3a", 0, 0, 0], ["Sn", "3b", 0, 0, 0.5]], "relaxed_in": "r²SCAN", "starting_structure": "a calculated one from the Alexandria database"}, "values": {"plasma_frequency_eV": 7.77, "rms_fermi_velocity_1e5_m_per_s": 14.5, "resistivity_times_mean_free_path_1e-16_ohm_m2": 12.3, "lowest_plasma_frequency_eV": 2.75, "highest_plasma_frequency_eV": 9.31, "resistivity_times_mean_free_path_along_best_axis_1e-16_ohm_m2": 8.77, "resistivity_times_mean_free_path_along_worst_axis_1e-16_ohm_m2": 64.2}, "ground_state": {"method": "r²SCAN", "program": "dft", "energy_above_hull_meV_per_atom": 104, "magnetic_order": "none"}, "notes_on_the_results": {"notes": ["The plasma frequency is 9.31 eV in the ab plane and 2.75 along c, with a root mean square of 7.77. On their own k-mesh, these sums have 0.26 states per eV and atom at the Fermi level.", "The resistivity times λ is 8.77 × 10⁻¹⁶ Ω m² in the ab plane and 64.2 along c, with a harmonic mean of 12.3."]}, "run_times": {"this_property": ["r²SCAN single point with band energies, 3 runs (2 atoms, 1,323 k-points): from 6 s (bands at 168 k-points) to 11 s (bands at 320 k-points) on 4 vCPUs (AMD EPYC), summing to 26 s.", "BoltzTraP2, band interpolation and Boltzmann transport, 2 runs (2 atoms, 2 bands): 5 s (168 irreducible k-points) and 6 s (512 irreducible k-points) on 4 vCPUs (AMD EPYC).", "Together these used 2.5 vCPU-minutes."]}}